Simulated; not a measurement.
{"formula": "KV10S16", "space_group": "P2/c", "property": "magnetic ground state among collinear orders", "method": {"name": "r²SCAN", "program": "dft", "known_error": "On metals of V to Ni other than oxides and halides in our tests, it told rightly whether a magnet has a net moment or is an antiferromagnet in 82 of 96, made strong magnets' net moments 14% too large on average, and gave moments to 13 of 22 that have no magnetic order. Its competing phases and elements may have used any of our builds. Put on one zero, their energies agreed within 0.13 meV per atom in nine of ten, but about one magnetic run in fifty ended in another state."}, "notes": ["The moments are spins alone, and a site's is that within a sphere whose radius is about 0.4 of its atom's shortest bond.", "A label such as V2 counts that element's sites, in the structure's order.", "A measured crystal that otherwise matches it is reported with a distortion to a lower symmetry, which the calculated one lacks.", "Plain r²SCAN's moments in the antiferromagnetic metals that we tested were about right where the measured ones are large, but 1 to 2 μB too high where those are about 2 μB or less. Plain r²SCAN also gives moments, small or large, to many metals that have no magnetic order.", "Without a U, r²SCAN can turn an insulating sulfide or selenide with moments into a metal, as r²SCAN did GaV₄S₈ in our tests, though most such metals had no gap in HSE06 either.", "r²SCAN's large moments on V made several metals' volumes over 5% too large in our tests."], "caution": "Some of these results are doubtful; see the notes after them.", "values": {"magnetic_order": "antiferromagnetic", "kind_of_order_is_decided_in_this_method": false, "net_moment_μB_per_formula_unit": 0.0, "site_moments_μB": {"V2": [1.58, -1.58], "V1": [1.58, -1.58], "V4": [1.63, -1.63], "V3": [1.63, -1.63], "V5": [1.57, -1.57], "V6": [1.56, -1.56], "S1": [0.08, -0.08], "S2": [0.08, -0.08], "S3": [0.1, -0.1], "S4": [0.1, -0.1], "S6": [0.06, -0.06], "S5": [0.05, -0.05]}, "list_of_orders": [{"order": "the ground state's order (spins opposed in none of the V4–V4 pairs at 3.09 Å, all of the V4–V6 pairs at 3.09 Å, none of the V2–V6 pairs at 3.21 Å, none of the V1–V6 pairs at 3.24 Å, all of the V5–V5 pairs at 3.83 Å, all of the V1–V4 pairs at 4.49 Å, all of the V2–V4 pairs at 4.49 Å and all of the V1–V3 pairs at 4.53 Å)", "energy_meV_per_magnetic_atom": -5.8}, {"order": "spins opposed in none of the V4–V4 pairs at 3.09 Å, all of the V4–V6 pairs at 3.09 Å, none of the V2–V6 pairs at 3.21 Å, none of the V1–V6 pairs at 3.24 Å, none of the V5–V5 pairs at 3.83 Å, all of the V1–V4 pairs at 4.49 Å, all of the V2–V4 pairs at 4.49 Å and all of the V1–V3 pairs at 4.53 Å", "energy_meV_per_magnetic_atom": -5.7}, {"order": "spins opposed in none of the V4–V4 pairs at 3.09 Å, none of the V4–V6 pairs at 3.09 Å, none of the V2–V6 pairs at 3.21 Å, all of the V1–V6 pairs at 3.24 Å, none of the V5–V5 pairs at 3.83 Å, all of the V1–V4 pairs at 4.49 Å, none of the V2–V4 pairs at 4.49 Å and all of the V1–V3 pairs at 4.53 Å", "energy_meV_per_magnetic_atom": -1.9}, {"order": "spins opposed in none of the V4–V4 pairs at 3.09 Å, none of the V4–V6 pairs at 3.09 Å, all of the V2–V6 pairs at 3.21 Å, all of the V1–V6 pairs at 3.24 Å, none of the V5–V5 pairs at 3.83 Å, all of the V1–V4 pairs at 4.49 Å, all of the V2–V4 pairs at 4.49 Å and all of the V1–V3 pairs at 4.53 Å", "energy_meV_per_magnetic_atom": 0}, {"order": "spins opposed in all of the V4–V4 pairs at 3.09 Å, none of the V4–V6 pairs at 3.09 Å, none of the V2–V6 pairs at 3.21 Å, none of the V1–V6 pairs at 3.24 Å, none of the V5–V5 pairs at 3.83 Å, none of the V1–V4 pairs at 4.49 Å, none of the V2–V4 pairs at 4.49 Å and all of the V1–V3 pairs at 4.53 Å", "energy_meV_per_magnetic_atom": 22}]}, "structure": {"cell": {"a": 8.574, "b": 6.951, "c": 17.563, "beta": 104.21}, "sites": [["K", "2e", 0, 0.1251, 0.25], ["V", "2f", 0.5, 0.3761, 0.25], ["V", "2f", 0.5, 0.8739, 0.25], ["V", "4g", 0.1469, 0.1251, 0.037], ["V", "4g", 0.147, 0.3751, 0.5379], ["V", "4g", 0.4844, 0.1251, 0.4012], ["V", "4g", 0.4837, 0.3751, 0.9008], ["S", "4g", 0.0105, 0.1249, 0.5879], ["S", "4g", 0.0099, 0.3748, 0.0874], ["S", "4g", 0.3212, 0.1251, 0.8359], ["S", "4g", 0.321, 0.3751, 0.3358], ["S", "4g", 0.3339, 0.125, 0.1757], ["S", "4g", 0.3338, 0.375, 0.6757], ["S", "4g", 0.3422, 0.1253, 0.511], ["S", "4g", 0.3421, 0.3753, 0.011]], "relaxed_in": "r²SCAN", "starting_structure": "a measured one from the Crystallography Open Database"}, "ground_state": {"method": "r²SCAN", "program": "dft", "energy_above_hull_meV_per_atom": 6}, "notes_on_the_results": {"notes": ["By their coarse meshes of k-points, the list's energies can be several meV off.", "Its volume ends 8% larger than in the measured structure from which it began, which is beyond the usual error.", "The crystal's relaxation began in space group P2 with 54 atoms in the primitive cell, and ended within 0.03 Å of the higher symmetry of space group P2/c.", "The magnetic order is undecided, since the lowest states are too close to rank with confidence. One of them has a net moment of 3.0 μB per formula unit, and the values are for another. Spins are opposed in all of the V3–V5 pairs at 3.08 Å and in none of the V4–V4 pairs at 3.08 Å. The spins form (102) layers 1.4 to 2.6 Å apart, three up and three down.", "This is the lowest state found from 72 collinear starts. The list's distances and energies, per V, are from rougher runs with fewer k-points, on the structure relaxed from parallel spins. With the two compared states relaxed and with the full k-points, this state lies 21 meV per V below the state that parallel spins led to. Some spins of a parallel start turned over by themselves, so there is no relaxed parallel state to compare with. The list leaves out further states, from −1.1 up.", "This order ends lower than in the list, after a relaxation that strains the crystal by up to 1.7% and shifts atoms by up to 0.07 Å."]}}